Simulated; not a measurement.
{"material": "ZrO2 with In on 3.12% of the cation sites and Nb on 3.12% of the cation sites, stress-free", "wanted": "its permittivity, stiffness and piezoelectric constants", "series": ["Fluorite oxides with 1 In on cation sites and 1 Nb on cation sites, in a cell of 32 formula units, stress-free: the host changes", "ZrO2 with 1 X on cation sites and 1 Nb on cation sites, in a cell of 32 formula units, stress-free: the element X changes", "ZrO2 with n In on cation sites and n Nb on cation sites, in a cell of 32 formula units, stress-free: the number n changes"], "method": "Plane-wave PAW DFT in our DFT code, at 0 K, in a neutral periodic cell of 32 formula units, Zr30InNbO64, with a smooth cutoff centred at 570 eV (510 in HSE06). Structures were searched with the learned potential PET-MAD, and relaxed on the forces of r²SCAN+rVV10. The cations are in one fixed quasi-random arrangement. The search for the tetragonal phase leans against forms in which Hf and Zr lose their eighth bond, so such a form can lie lower. The cell's edges are relaxed and its angles held, but for the monoclinic one. Values in r²SCAN, PBEsol, LDA and HSE06 are each relaxed again in that functional, on its own lattice. Gaps are between the last filled and the first empty level on four k-points that include Γ, after a search for lower electronic states. Optical permittivities and Born charges are by perturbation theory, on k-points that our DFT code refines. The ions' harmonic response, the stiffness and the Berry phases are by finite differences on the k-point (¼, ¼, ¼), and in HSE06 on those four points.", "definitions": "Permittivities are relative and at fixed strain, stiffnesses are at fixed field, and piezoelectric constants are the proper ones. All are those of one domain, with no part from moving walls, hopping defects or a change of phase. Axes 1, 2 and 3 are x, y and z, which lie along or near each cell's a, b and c. In the polar phase a is the long axis, and c points along the polarisation as counted from the fluorite structure. The tetragonal phase has a cell like the fluorite's, and its fourfold axis is that of its largest shift, which is usually a. d33f is along c, with the plane across it clamped. A mean is a third of the trace. The effective polar frequency is that at which one vibration with all the Born charges' strength would give the ions' part of the permittivity. The shifts are means along axis 3, for a field or a strain along it, and linearity is tested only there. Coordinations are Hoppe's effective ones.", "known_errors": ["Mean errors of r²SCAN+rVV10 against measurements at room temperature, with marks that were set beforehand: monoclinic and polar fluorites' static permittivity, 17% on 4 values (mark 25%); bulk yttria-stabilised zirconia's static permittivity, 21% on 4 values (mark 20%) and 44% on 1 change with doping, which misses; doped tetragonal and cubic films' static permittivity, 41% on 6 values (mark 25%), which misses; yttria-stabilised zirconia's optical permittivity, 9% on 1 value (mark 10%).", "For HfO2 and its alloys alone, the sizes were off by these amounts: static permittivity −31 to +145% (8 values).", "For ZrO2 and its alloys alone, the sizes were off by these amounts: static permittivity −11 to +27% (6 values); optical permittivity +9% (1 value).", "Laboratories differ by up to about half on these permittivities. Stiffnesses, piezoelectric constants, strained films and uncompensated vacancies weren't checked against measurements.", "Against denser k-meshes, in one or two doped cells, the semilocal permittivities, stiffnesses and e33 moved by 0.2% at most, and the shears' e by under 2%, but the one k-point splits tetragonal HfO2's two equal principal values by up to 6%.", "In 16 polar cells VASP, along our DFT code's patterns of shifts, differed on average by 2.9% in the ions' part of ε33, 3.7% in e33 and 0.6% in C33.", "In 3 doped hafnias, the standard deviation between two or three quasi-random arrangements was 0 to 2% in the monoclinic phase's mean static permittivity, 1 to 5% in the polar one's, 18 to 39% in the tetragonal one's and 7 to 43% in e33.", "In 5 doped zirconias, the standard deviation between two or three quasi-random arrangements was 0 to 1% in the monoclinic phase's mean static permittivity, 1 to 10% in the polar one's, 2 to 7% in the tetragonal one's and 3 to 32% in e33."], "phases": {"polar orthorhombic (Pca2₁)": {"mean_static_permittivity": {"r²SCAN+rVV10": 25.4, "r²SCAN": 26.3, "PBEsol": 26.7, "LDA": 24.8, "HSE06": 25.3}, "static_permittivity_11_22_33": {"r²SCAN+rVV10": [21.7, 27.3, 27.1], "r²SCAN": [22.1, 28.5, 28.2], "PBEsol": [23.0, 29.3, 27.9], "LDA": [21.6, 27.1, 25.8], "HSE06": [21.2, 27.4, 27.2]}, "mean_optical_permittivity": {"r²SCAN+rVV10": 5.09, "r²SCAN": 5.07, "PBEsol": 5.56, "LDA": 5.54, "HSE06": 4.71}, "e33_C_per_m2": {"r²SCAN+rVV10": -1.69, "r²SCAN": -1.54, "PBEsol": -1.58, "LDA": -1.78, "HSE06": -1.48}, "e31_C_per_m2": {"r²SCAN+rVV10": -1.91, "r²SCAN": -2.25, "PBEsol": -1.8, "LDA": -1.38, "HSE06": -2.37}, "e32_C_per_m2": {"r²SCAN+rVV10": -1.95, "r²SCAN": -1.97, "PBEsol": -1.83, "LDA": -1.73, "HSE06": -1.89}, "e15_C_per_m2": {"r²SCAN+rVV10": -0.28, "r²SCAN": -0.34, "PBEsol": -0.28, "LDA": -0.2, "HSE06": -0.37}, "e24_C_per_m2": {"r²SCAN+rVV10": 0.74, "r²SCAN": 0.74, "PBEsol": 0.78, "LDA": 0.78, "HSE06": 0.65}, "d33_pm_per_V": {"r²SCAN+rVV10": -2.6, "r²SCAN": -1.9, "PBEsol": -2.4, "LDA": -3.4, "HSE06": -1.6}, "d31_pm_per_V": {"r²SCAN+rVV10": -3.3, "r²SCAN": -5.1, "PBEsol": -3.2, "LDA": -1.3, "HSE06": -5.9}, "d32_pm_per_V": {"r²SCAN+rVV10": -3.0, "r²SCAN": -2.9, "PBEsol": -2.9, "LDA": -2.8, "HSE06": -2.4}, "d15_pm_per_V": {"r²SCAN+rVV10": -3.2, "r²SCAN": -4.2, "PBEsol": -3.4, "LDA": -2.2, "HSE06": -4.7}, "d24_pm_per_V": {"r²SCAN+rVV10": 8.5, "r²SCAN": 8.8, "PBEsol": 9.8, "LDA": 9.1, "HSE06": 7.4}, "d33f_pm_per_V": {"r²SCAN+rVV10": -4.55, "r²SCAN": -4.1, "PBEsol": -4.4, "LDA": -4.82, "HSE06": -3.79}, "C11_C22_C33_GPa": {"r²SCAN+rVV10": [364, 383, 370], "r²SCAN": [336, 381, 375], "PBEsol": [352, 370, 359], "LDA": [393, 389, 369], "HSE06": [329, 396, 390]}, "C23_C13_C12_GPa": {"r²SCAN+rVV10": [125, 106, 141], "r²SCAN": [124, 96, 128], "PBEsol": [124, 107, 140], "LDA": [132, 125, 162], "HSE06": [128, 92, 125]}, "C44_C55_C66_GPa": {"r²SCAN+rVV10": [86, 87, 124], "r²SCAN": [84, 81, 118], "PBEsol": [80, 82, 118], "LDA": [85, 91, 128], "HSE06": [88, 79, 118]}, "Hill_bulk_and_shear_moduli_GPa": {"r²SCAN+rVV10": [206, 107], "r²SCAN": [198, 104], "PBEsol": [202, 101], "LDA": [221, 108], "HSE06": [200, 106]}, "gap_eV": {"r²SCAN+rVV10": 3.57, "r²SCAN": 3.58, "PBEsol": 3.14, "LDA": 3.15, "HSE06": 4.78}, "lattice_constants_A": {"r²SCAN+rVV10": [5.27, 5.057, 5.082], "r²SCAN": [5.287, 5.068, 5.096], "PBEsol": [5.258, 5.048, 5.071], "LDA": [5.213, 5.013, 5.03], "HSE06": [5.271, 5.053, 5.082]}, "what_explains_them_in_r²SCAN+rVV10": {"volume_per_cation_site_A3": 33.86, "density_g_per_cm3": 6.081, "by_element": {"In": {"coordination": 6.6, "bond_A": 2.201, "bader_charge_e": 2.03, "mean_born_charge_e": 3.74, "shift_against_O_pm_per_MV_per_cm": 0.87, "shift_against_O_pm_per_percent_of_strain": -1.41}, "Zr": {"coordination": 6.7, "bond_A": 2.146, "bader_charge_e": 2.69, "mean_born_charge_e": 5.38, "shift_against_O_pm_per_MV_per_cm": 0.9, "shift_against_O_pm_per_percent_of_strain": -1.21}, "Nb": {"coordination": 6.4, "bond_A": 2.043, "bader_charge_e": 2.88, "mean_born_charge_e": 6.27, "shift_against_O_pm_per_MV_per_cm": 0.89, "shift_against_O_pm_per_percent_of_strain": -1.15}, "O": {"coordination": 3.4, "bond_A": 2.141, "bader_charge_e": -1.34, "mean_born_charge_e": -2.68}}, "largest_shear_stress_that_the_held_shape_leaves_GPa": 0.2, "anions'_mean_polar_shift_A": 0.287, "effective_polar_frequency_per_cm": 304, "ions'_part_of_the_permittivity_33": {"linear": 22.1, "between fields of ±1 MV/cm": 22.1}, "with_the_ions_clamped": {"e33_C_per_m2": 0.66, "C33_GPa": 422}, "ions'_part_of_e33_C_per_m2": {"linear": -2.34, "between strains of ±0.5%": -2.35}}}, "tetragonal (P4₂/nmc)": {"mean_static_permittivity": {"r²SCAN+rVV10": 52.7, "r²SCAN": 61.6, "PBEsol": 56.9, "LDA": 43.1, "HSE06": 57.8}, "static_permittivity's_principal_values": {"r²SCAN+rVV10": [18.3, 68.2, 71.5], "r²SCAN": [18.1, 80.1, 86.6], "PBEsol": [19.6, 73.8, 77.5], "LDA": [20.2, 54.0, 55.1], "HSE06": [18.4, 75.0, 79.9]}, "mean_optical_permittivity": {"r²SCAN+rVV10": 5.12, "r²SCAN": 5.09, "PBEsol": 5.6, "LDA": 5.61, "HSE06": 4.74}, "Hill_bulk_and_shear_moduli_GPa": {"r²SCAN+rVV10": [192, 71]}, "gap_eV": {"r²SCAN+rVV10": 3.86, "r²SCAN": 3.87, "PBEsol": 3.43, "LDA": 3.41, "HSE06": 5.09}, "lattice_constants_A": {"r²SCAN+rVV10": [5.211, 5.082, 5.081], "r²SCAN": [5.238, 5.093, 5.092], "PBEsol": [5.19, 5.07, 5.07], "LDA": [5.12, 5.032, 5.033], "HSE06": [5.214, 5.075, 5.074]}, "share_of_Hf_and_Zr_with_eight_bonds_of_those_that_vacancies_allow": {"r²SCAN+rVV10": 1.0, "r²SCAN": 1.0, "PBEsol": 1.0, "LDA": 1.0, "HSE06": 1.0}, "what_explains_them_in_r²SCAN+rVV10": {"volume_per_cation_site_A3": 33.64, "density_g_per_cm3": 6.122, "by_element": {"In": {"coordination": 6.1, "bond_A": 2.182, "bader_charge_e": 2.03, "mean_born_charge_e": 3.66, "shift_against_O_pm_per_MV_per_cm": 3.02}, "Zr": {"coordination": 6.6, "bond_A": 2.153, "bader_charge_e": 2.7, "mean_born_charge_e": 5.45, "shift_against_O_pm_per_MV_per_cm": 2.58}, "Nb": {"coordination": 4.3, "bond_A": 1.926, "bader_charge_e": 2.84, "mean_born_charge_e": 6.13, "shift_against_O_pm_per_MV_per_cm": 3.55}, "O": {"coordination": 3.2, "bond_A": 2.145, "bader_charge_e": -1.34, "mean_born_charge_e": -2.71}}, "anions'_mean_tetragonal_shift_along_a_b_c_A": [0.27, 0.02, 0.03], "effective_polar_frequency_per_cm": 200, "ions'_part_of_the_permittivity_33": {"linear": 65.2, "between fields of ±1 MV/cm": 65.1}}}, "monoclinic (P2₁/c)": {"mean_static_permittivity": {"r²SCAN+rVV10": 20.2, "r²SCAN": 20.5, "PBEsol": 21.0, "LDA": 19.8, "HSE06": 19.6}, "static_permittivity's_principal_values": {"r²SCAN+rVV10": [16.3, 21.2, 22.9], "r²SCAN": [16.7, 21.4, 23.2], "PBEsol": [17.1, 21.9, 24.0], "LDA": [16.1, 20.7, 22.7], "HSE06": [16.4, 20.4, 22.2]}, "mean_optical_permittivity": {"r²SCAN+rVV10": 4.93, "r²SCAN": 4.89, "PBEsol": 5.35, "LDA": 5.34, "HSE06": 4.54}, "Hill_bulk_and_shear_moduli_GPa": {"r²SCAN+rVV10": [166, 92]}, "gap_eV": {"r²SCAN+rVV10": 3.53, "r²SCAN": 3.48, "PBEsol": 3.07, "LDA": 3.12, "HSE06": 4.64}, "lattice_constants_A": {"r²SCAN+rVV10": [5.286, 5.123, 5.228], "r²SCAN": [5.329, 5.149, 5.221], "PBEsol": [5.294, 5.124, 5.207], "LDA": [5.237, 5.08, 5.178], "HSE06": [5.324, 5.146, 5.192]}, "what_explains_them_in_r²SCAN+rVV10": {"angles_deg": [90.0, 90.0, 99.0], "volume_per_cation_site_A3": 34.95, "density_g_per_cm3": 5.891, "by_element": {"In": {"coordination": 6.6, "bond_A": 2.196, "bader_charge_e": 2.04, "mean_born_charge_e": 3.72, "shift_against_O_pm_per_MV_per_cm": 0.54}, "Zr": {"coordination": 6.7, "bond_A": 2.141, "bader_charge_e": 2.68, "mean_born_charge_e": 5.31, "shift_against_O_pm_per_MV_per_cm": 0.57}, "Nb": {"coordination": 6.4, "bond_A": 2.043, "bader_charge_e": 2.88, "mean_born_charge_e": 6.25, "shift_against_O_pm_per_MV_per_cm": 0.65}, "O": {"coordination": 3.4, "bond_A": 2.14, "bader_charge_e": -1.33, "mean_born_charge_e": -2.65}}, "effective_polar_frequency_per_cm": 346, "ions'_part_of_the_permittivity_33": {"linear": 16.1, "between fields of ±1 MV/cm": 16.2}}}}, "changes": {"from": "ZrO2, stress-free", "the polar phase's mean static permittivity": {"r²SCAN+rVV10": 0.4, "r²SCAN": 0.5, "PBEsol": 0.3, "LDA": 0.3, "HSE06": 0.5, "methods_agree_on_the_sign": "yes"}, "the polar phase's e33, in C/m²": {"r²SCAN+rVV10": -0.03, "r²SCAN": -0.06, "PBEsol": -0.02, "LDA": 0.0, "HSE06": -0.07, "methods_agree_on_the_sign": "too close to tell"}, "the polar phase's d33 with its plane clamped, in pm/V": {"r²SCAN+rVV10": -0.12, "r²SCAN": -0.2, "PBEsol": -0.11, "LDA": -0.06, "HSE06": -0.23, "methods_agree_on_the_sign": "yes"}, "the tetragonal phase's mean static permittivity": {"r²SCAN+rVV10": 4.0, "r²SCAN": 4.8, "PBEsol": 5.4, "LDA": 2.9, "HSE06": 5.5, "methods_agree_on_the_sign": "yes"}, "the monoclinic phase's mean static permittivity": {"r²SCAN+rVV10": 0.4, "r²SCAN": 0.4, "PBEsol": 0.4, "LDA": 0.3, "HSE06": 0.4, "methods_agree_on_the_sign": "yes"}}, "r²SCAN+rVV10_structure_of_the_polar_phase": {"cell_A": [[10.541, 0.0, 0.0], [0.0, 10.114, 0.0], [0.0, 0.0, 10.163]], "fractional_positions": {"In": "0.9848 0.9939 0.9970", "Zr": "0.9838 0.9914 0.5010; 0.0156 0.7595 0.7509; 0.0144 0.7605 0.2496; 0.9852 0.4916 0.9997; 0.9853 0.4913 0.4996; 0.0166 0.2570 0.7481; 0.0161 0.2568 0.2483; 0.7658 0.9900 0.7506; 0.7668 0.9921 0.2503; 0.7370 0.7604 0.0041; 0.7344 0.7586 0.5000; 0.7657 0.4916 0.2493; 0.7337 0.2566 0.0015; 0.7357 0.2583 0.4994; 0.4854 0.9906 0.9995; 0.4844 0.9930 0.5000; 0.5126 0.7583 0.7476; 0.5153 0.7593 0.2503; 0.4843 0.4915 0.0010; 0.4842 0.4931 0.4992; 0.5158 0.2582 0.7513; 0.5148 0.2587 0.2509; 0.2644 0.9908 0.7518; 0.2647 0.9909 0.2492; 0.2344 0.7588 0.0006; 0.2332 0.7585 0.4994; 0.2657 0.4905 0.7503; 0.2646 0.4917 0.2500; 0.2335 0.2572 0.0010; 0.2353 0.2581 0.4993", "Nb": "0.7666 0.4910 0.7512", "O": "0.8643 0.8493 0.8710; 0.8832 0.8546 0.6237; 0.8659 0.8565 0.3757; 0.8798 0.8519 0.1267; 0.9302 0.5839 0.8119; 0.8122 0.5869 0.5775; 0.9317 0.5917 0.3224; 0.8163 0.5889 0.0679; 0.8593 0.3606 0.8701; 0.8837 0.3577 0.6255; 0.8653 0.3568 0.3741; 0.8845 0.3567 0.1226; 0.9310 0.0919 0.8108; 0.8142 0.0890 0.5679; 0.9337 0.0906 0.3215; 0.8139 0.0925 0.0733; 0.6166 0.8861 0.8740; 0.6337 0.8940 0.6242; 0.6159 0.8937 0.3751; 0.6332 0.8954 0.1248; 0.6874 0.6469 0.8128; 0.5647 0.6619 0.5670; 0.6838 0.6597 0.3195; 0.5681 0.6597 0.0683; 0.6190 0.3976 0.8721; 0.6407 0.3981 0.6291; 0.6156 0.3946 0.3764; 0.6333 0.3937 0.1249; 0.6814 0.1574 0.8219; 0.5658 0.1636 0.5693; 0.6831 0.1609 0.3196; 0.5645 0.1612 0.0685; 0.3664 0.8548 0.8741; 0.3836 0.8562 0.6246; 0.3655 0.8562 0.3747; 0.3861 0.8556 0.1240; 0.4343 0.5906 0.8196; 0.3159 0.5909 0.5702; 0.4334 0.5905 0.3194; 0.3173 0.5899 0.0696; 0.3675 0.3558 0.8745; 0.3868 0.3573 0.6244; 0.3656 0.3569 0.3746; 0.3833 0.3555 0.1249; 0.4346 0.0886 0.8182; 0.3160 0.0898 0.5693; 0.4343 0.0901 0.3199; 0.3174 0.0882 0.0679; 0.1185 0.8927 0.8743; 0.1330 0.8934 0.6253; 0.1150 0.8946 0.3758; 0.1386 0.8878 0.1285; 0.1811 0.6573 0.8197; 0.0643 0.6602 0.5688; 0.1825 0.6593 0.3202; 0.0647 0.6590 0.0680; 0.1146 0.3928 0.8742; 0.1356 0.3944 0.6236; 0.1152 0.3936 0.3742; 0.1339 0.3967 0.1241; 0.1847 0.1608 0.8180; 0.0659 0.1614 0.5679; 0.1850 0.1601 0.3197; 0.0700 0.1637 0.0720"}}, "run_times": ["one phase's search with PET-MAD, and its r²SCAN+rVV10 relaxations in our DFT code, 6 runs (96 atoms): 163 to 399 s each on 8 vCPUs (AMD EPYC).", "r²SCAN+rVV10 relaxations and responses to fields and strains, for 3 phases, in our DFT code (96 atoms): 199 s on one H200.", "the phases relaxed again in r²SCAN, in our DFT code, with steps from PET-MAD (96 atoms): 200 s on 8 vCPUs (AMD EPYC).", "r²SCAN relaxations and responses to fields and strains, for 3 phases, in our DFT code (96 atoms): 113 s on one H200.", "the phases relaxed again in PBEsol, in our DFT code, with steps from PET-MAD (96 atoms): 151 s on 8 vCPUs (AMD EPYC).", "PBEsol relaxations and responses to fields and strains, for 3 phases, in our DFT code (96 atoms): 121 s on one H200.", "the phases relaxed again in LDA, in our DFT code, with steps from PET-MAD (96 atoms): 152 s on 8 vCPUs (AMD EPYC).", "LDA relaxations and responses to fields and strains, for 3 phases, in our DFT code (96 atoms): 85 s on one H200.", "HSE06 relaxations and responses to fields and strains, for 3 phases, in our DFT code (96 atoms): 356 s on one H200."]}